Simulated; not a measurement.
{"property": "core-level binding energies and their shifts (XPS)", "surface": "Ge(100)-(2×1), with one H on each dimer atom", "species": "What this step leaves on the surface.", "step": "Ligand exchange on a hydrogen-ended face, on Ge(100)-(2×1), with one H on each dimer atom: Ta(NMe₂)₅ binds at Ge–H and loses NMe₂ as HNMe₂", "equation": "Ge–H* + Ta(NMe₂)₅ → Ge–Ta(NMe₂)₄* + HNMe₂", "notation": "A star marks what is bound to the surface. NMe₂ is dimethylamido.", "molecules": ["Ta(NMe₂)₅, pentakis(dimethylamido)tantalum (PDMAT)", "HNMe₂, dimethylamine"], "structure_from": "r²SCAN+rVV10 in our DFT code relaxed it, after a search with a learned potential. In that functional the step's energy is -0.60 eV, where a negative one is downhill. That doesn't show that the step occurs, and the product may have lower forms.", "series": ["Core levels after a step on several surfaces: Ta(NMe₂)₅ binds at X–H and loses NMe₂ as HNMe₂, changing the surface"], "slab": "The slab was cut from the bulk crystal, with 7 atomic layers and an H-capped back. The lowest 2 layers and their H are held. Here its cell has 56 Ge, 47 H, Ta, 8 C and 4 N in all, on 1.28 nm², which makes 0.78 of the added species per nm².", "definition": "A binding energy is the energy that takes one electron out of that atom's core shell, with the other electrons relaxed and the nuclei held, as in the main line of an X-ray photoelectron spectrum (XPS). It counts from the clean face's vacuum level, with the substrate's own lines held where they are on the clean face, as spectra are aligned in practice. A measured spectrum counts from the sample's Fermi level, and so lies several eV lower, so it's the distances between the lines here, the substrate's included, that compare with one. A shift is this line less the other, so that a positive one is a higher binding energy. Its initial-state part is the change in the depth of the shell's Kohn–Sham level without a hole, and its final-state part is the rest, which is negative where the hole is better screened. Satellites, multiplets and vibrations are left out.", "method": "Plane-wave PAW DFT in VASP 6.6.1, in r²SCAN, HSE06 and PBEsol, all on that one structure, with a cutoff of 450 eV, real-space projectors, Gaussian smearing of 0.05 eV, a shifted 2×2 mesh, and the Coulomb kernel cut off across the vacuum. The PAW files are Ge_d, H, Ta_pv, C and N_GW. Each energy is the difference of two self-consistent total energies, with and without the hole (ΔSCF). The hole is spherical and has no spin, and the rest of the core is frozen. The runs have no spin. The electron leaves the slab. Our own classical correction turns the thin slab, with a hole in every cell, into a thick solid with one hole. It treats the hole as a charge in a layered dielectric (after Komsa and Pasquarello, Phys. Rev. Lett. 110, 095505, 2013), whose permittivity is the slab's own answer to a field in r²SCAN. With a hole the bands' fillings are held, with few or no empty bands, so VASP's warnings of too few bands and of their order are expected. The energy is minimised until a step gains under 3 meV, or for at most 16 steps (twice, if those still gain over 30), in PBEsol from the ground state's orbitals, and then in each other functional from the last one's. That aims at the state which grows out of the ground state, though where the hole pulls an empty level down, electrons can drift into it. Ge's 3d shell is in the valence, so a hole in its 3p shell stands in for one in 3d. HSE06 took one point of that mesh, plus r²SCAN's change from there to the whole mesh. Charges are Bader's, from critic2, and count the hole's own. They're only a rough guide to a shift, since a hole makes its atom's basin swell, and the border between two atoms of one element moves easily. So a species' gain of Bader electrons overstates what the hole draws from the slab, most of all where its atom is bonded to the surface. A bond here is a distance within about 0.4 Å of the sum of two covalent radii.", "scale": "The calculation gives only differences, so each functional is made to match one measured line of each element, which no shift depends on: Ta 4f7/2 at 21.6 eV from the Fermi level in tantalum (as given by the X-Ray Data Booklet), with HSE06 made to match r²SCAN on TaCl5 gas instead; N 1s at 405.52 eV in NH3 gas (as given by Jana and Herbert, 2023); C 1s at 290.84 eV in CH4 gas (as given by Wang and Chong, 2025); Ge 3d5/2 at 36.85 eV in GeH4 gas (our estimate from the unresolved doublet's 36.9 eV in Perry and Jolly, 1973, on a later calibration). ", "known_errors": "Our lab check was on bare and ended faces of Si, Ge, diamond and SiC, small organic molecules on Si and Ge, and bare III–V faces. r²SCAN missed 31 measured shifts between two lines of one element in one sample by 0.12 eV on average, or 25% of their mean size (HSE06 by 0.12 eV and PBEsol by 0.14 eV), and by 0.6 at most, and had the right sign in 24 of the 25 of 0.2 eV or more. It missed 6 distances between lines of unlike elements by 0.17 eV on average, or 0.06% (HSE06 by 0.16 eV and PBEsol by 0.24 eV), and by 0.3 at most. In a change of those from one species or surface to another it missed by 0.23 eV, or 25% of the changes' mean size. That met our own marks. It had no case like this one, with such a species on this sort of substrate, so these values' errors may be larger. A transition metal's own line in a compound is less sure: r²SCAN missed 6 measured shifts of Ti, Cr, Fe and Co between gases by 0.45 eV on average, or 18% (HSE06 by 0.30 eV). The scale of Ta is set in a metallic crystal, and carries over to other materials less well. On such scales r²SCAN's binding energies of gases were off from measurements by -0.1 to +0.1 eV for Sn, -1.2 to -0.3 eV for Ti, -1.1 to -0.3 eV for Cr, +0.3 to +0.4 eV for Fe and +0.2 to +0.9 eV for Co (at most 0.3%), and no other element was tested. A distance between such a line and another element's has that error too, and shifts between like compounds should be surer. On the molecules by which we chose the PAW files, r²SCAN's shifts differed on average from those of all-electron PySCF, whose whole core relaxes, by 0.19 eV for Ta (6%; 3 molecules; 0.07 eV in the final-state part alone), 0.04 eV for N (1%; 8 molecules; 0.02 eV in the final-state part alone), 0.05 eV for C (1%; 10 molecules; 0.03 eV in the final-state part alone) and 0.04 eV for Ge (1%; 5 molecules; 0.10 eV in the final-state part alone). In tests on a few insulators and semiconductors, a line moved by 0.03 eV on average and 0.16 at most with the holes twice as far apart, at the same coverage (21 holes, in PBEsol); by 0.03 eV on average and 0.10 at most with a thicker slab (9 holes, in PBEsol); by 0.01 eV on average and 0.08 at most with a finer k-mesh (15 holes, in PBEsol); by 0.03 eV on average and 0.13 at most with a cutoff of 600 eV and exact projectors (9 holes, in r²SCAN). No shift of a surface species from a free molecule was checked against measurements, and such a one also has the error of the face's vacuum level. The lines are for this coverage, and include the field of the species in the other cells. In three PBEsol tests outside metals, a quarter of the coverage moved a line by 0.14 to 0.37 eV, or 14 to 27% of the species' change to the vacuum level. A line also depends on its structure: bonds 0.02 Å shorter moved one molecule's Hf 4f by 0.22 eV.", "substrate": {"about": "Its own lines are of a hole on one atom near the clean slab's middle, which is only 4 Å under its outermost atoms, moved by their initial-state shifts to the mean of that element's atoms there.", "binding_energy_eV": {"Ge 3d5/2": {"r²SCAN": 33.66, "HSE06": 33.71, "PBEsol": 33.7}}, "standard_deviation_of_those_atoms'_levels_in_r²SCAN_eV": {"Ge": 0.12}, "electronic_permittivity_in_the_slab's_middle_in_r²SCAN": 14.8, "change_of_the_vacuum_level_from_the_clean_face's_in_r²SCAN_eV": -1.42}, "lines": [{"line": "Ta 4f7/2", "atom": "Ta1", "which_is": "Ta in C8H24N4Ta, bonded to 4 N, and to Ge of the surface", "atoms_like_it_with_itself": 1, "bond_lengths_ang": {"N": [1.95, 1.97, 1.97, 2.02], "surface Ge": [2.9]}, "height_over_the_clean_face's_outermost_heavy_atom_ang": 3.1, "doubt": "Its energy was slow to settle, probably as electrons drifted into a level that the hole pulls down. So every functional's value may include some or all of that transfer, and a measured line may be split, or lie higher. ", "binding_energy_eV": {"r²SCAN": 29.78, "HSE06": 29.69, "PBEsol": 29.3}, "shifts": [{"from": "free Ta(NMe2)5's Ta bonded to 5 N", "eV": {"r²SCAN": 0.41, "HSE06": 0.35, "PBEsol": 0.4}, "initial-state_part_in_r²SCAN_eV": 1.68, "final-state_part_in_r²SCAN_eV": -1.27}], "in_r²SCAN": {"bader_charge_without_and_with_the_hole_e": [2.41, 2.06], "species'_gain_of_bader_electrons_with_the_hole": 0.35, "correction_for_the_hole's_images_already_included_eV": 3.02}}, {"line": "N 1s", "atom": "N2", "which_is": "N in C8H24N4Ta, bonded to 2 C and Ta", "atoms_like_it_with_itself": 3, "bond_lengths_ang": {"C": [1.45, 1.45], "Ta": [1.97]}, "height_over_the_clean_face's_outermost_heavy_atom_ang": 2.8, "binding_energy_eV": {"r²SCAN": 403.31, "HSE06": 403.32, "PBEsol": 403.42}, "shifts": [{"from": "free Ta(NMe2)5's N bonded to 2 C and Ta (the mean of 5 such atoms, at 402.88 eV in r²SCAN, which lie from 402.74 to 403.32)", "eV": {"r²SCAN": 0.42, "HSE06": 0.38, "PBEsol": 0.36}, "initial-state_part_in_r²SCAN_eV": 1.81, "final-state_part_in_r²SCAN_eV": -1.39}], "in_r²SCAN": {"bader_charge_without_and_with_the_hole_e": [-1.29, -1.2], "species'_gain_of_bader_electrons_with_the_hole": 0.18, "range_of_the_like_atoms'_initial-state_shifts_from_this_one_eV": [-0.21, 0.01], "correction_for_the_hole's_images_already_included_eV": 2.96}}, {"line": "N 1s", "atom": "N3", "which_is": "N in C8H24N4Ta, bonded to 2 C and Ta", "atoms_like_it_with_itself": 1, "bond_lengths_ang": {"C": [1.45, 1.45], "Ta": [1.95]}, "height_over_the_clean_face's_outermost_heavy_atom_ang": 3.5, "doubt": "Its energy was slow to settle, probably as electrons drifted into a level that the hole pulls down. So every functional's value may include some or all of that transfer, and a measured line may be split, or lie higher. ", "binding_energy_eV": {"r²SCAN": 403.63, "HSE06": 403.66, "PBEsol": 403.77}, "shifts": [{"from": "free Ta(NMe2)5's N bonded to 2 C and Ta (the mean of 5 such atoms, at 402.88 eV in r²SCAN, which lie from 402.74 to 403.32)", "eV": {"r²SCAN": 0.74, "HSE06": 0.72, "PBEsol": 0.72}, "initial-state_part_in_r²SCAN_eV": 2.18, "final-state_part_in_r²SCAN_eV": -1.44}], "in_r²SCAN": {"bader_charge_without_and_with_the_hole_e": [-1.25, -1.18], "species'_gain_of_bader_electrons_with_the_hole": 0.21, "correction_for_the_hole's_images_already_included_eV": 3.0}}, {"line": "C 1s", "atom": "C4", "which_is": "C in C8H24N4Ta, bonded to 3 H and N", "atoms_like_it_with_itself": 8, "bond_lengths_ang": {"H": [1.09, 1.1, 1.1], "N": [1.45]}, "height_over_the_clean_face's_outermost_heavy_atom_ang": 3.8, "binding_energy_eV": {"r²SCAN": 290.91, "HSE06": 290.91, "PBEsol": 290.83}, "shifts": [{"from": "free Ta(NMe2)5's C bonded to 3 H and N", "eV": {"r²SCAN": 0.24, "HSE06": 0.22, "PBEsol": 0.19}, "initial-state_part_in_r²SCAN_eV": 1.47, "final-state_part_in_r²SCAN_eV": -1.23}], "in_r²SCAN": {"bader_charge_without_and_with_the_hole_e": [0.46, -0.73], "species'_gain_of_bader_electrons_with_the_hole": 0.15, "range_of_the_like_atoms'_initial-state_shifts_from_this_one_eV": [-0.25, 0.28], "correction_for_the_hole's_images_already_included_eV": 3.07}}, {"line": "Ge 3d5/2", "atom": "Ge5", "which_is": "surface Ge bonded to 3 Ge, and to Ta of the species", "atoms_like_it_with_itself": 1, "bond_lengths_ang": {"Ge": [2.5, 2.5, 2.54], "species Ta": [2.9]}, "height_over_the_clean_face's_outermost_heavy_atom_ang": 0.3, "binding_energy_eV": {"r²SCAN": 33.24, "HSE06": 33.32, "PBEsol": 33.31}, "shifts": [{"from": "the substrate's own line", "eV": {"r²SCAN": -0.42, "HSE06": -0.38, "PBEsol": -0.39}, "initial-state_part_in_r²SCAN_eV": -0.46, "final-state_part_in_r²SCAN_eV": 0.04}], "in_r²SCAN": {"bader_charge_without_and_with_the_hole_e": [-0.18, -0.43], "correction_for_the_hole's_images_already_included_eV": 2.55}}], "agreement_of_the_functionals": {"shifts_whose_sign_they_agree_on": 5, "shifts_whose_sign_they_disagree_on": 0, "their_mean_span": "0.05 eV, or 11% of the shifts' mean size"}, "clean_face's_top_atoms'_binding_energies_in_r²SCAN_eV": ["Ge bonded to H and 3 Ge, 0.0 Å deep: 33.81", "Ge bonded to 4 Ge, 1.3 Å deep: 33.65"], "structure": {"about": "In Å, with z along the outward normal. The atoms with lines are numbered, and the rest of the species and the slab's nearest atoms follow.", "cell_ang": [[11.313, 0.0, 0.0], [0.0, 11.313, 0.0], [0.0, 0.0, 27.0]], "atoms": ["Ta1 0.00 0.00 0.00", "N2 -1.89 -0.50 -0.30", "N3 1.33 -1.37 0.39", "C4 -2.67 -1.28 0.65", "Ge5 0.52 -0.50 -2.81", "C -2.73 0.04 -1.34", "H -3.45 -0.66 1.10", "H -2.04 -1.67 1.45", "H -3.16 -2.12 0.14", "H -2.15 0.61 -2.07", "H -3.50 0.71 -0.92", "H -3.25 -0.76 -1.88", "C 1.33 2.64 0.67", "N 0.53 1.88 -0.28", "C -0.02 2.74 -1.31", "H 1.71 2.01 1.46", "H 0.72 3.44 1.13", "H 2.17 3.12 0.16", "H -0.67 3.51 -0.88", "H -0.59 2.17 -2.04", "H 0.79 3.26 -1.86", "C -1.25 1.29 2.40", "N -0.29 0.28 1.98", "C 0.29 -0.37 3.13", "H -1.69 1.79 1.53", "H -0.78 2.05 3.03", "H -2.07 0.84 2.98", "H 0.80 0.35 3.79", "H -0.49 -0.86 3.74", "H 1.01 -1.13 2.83", "C 0.99 -2.77 0.58", "C 2.73 -1.07 0.64", "H -0.07 -2.94 0.36", "H 1.57 -3.40 -0.10", "H 1.18 -3.09 1.61", "H 3.37 -1.64 -0.04", "H 2.92 -0.01 0.46", "H 3.01 -1.31 1.67", "H 3.10 2.64 -1.70", "H -2.62 -3.08 -1.70", "H 2.83 -2.81 -1.79", "Ge -1.21 -1.46 -4.33", "Ge 1.48 1.23 -4.33", "H 8.27 3.06 -1.67", "H 5.48 0.14 -1.70", "Ge 2.30 -2.28 -3.14", "H 11.19 5.85 -1.70", "Ge -2.25 -3.36 -3.17", "Ge 3.38 2.27 -3.17", "Ge 7.94 3.39 -3.14", "Ge 7.02 1.49 -4.39", "Ge 9.85 4.31 -4.39", "Ge 5.14 0.51 -3.16", "Ge 10.82 6.19 -3.16"]}, "run_times": ["the ground state of a slab in VASP, in PBEsol and then r²SCAN, with its answer to a field (116 atoms): 1,378 s on 16 vCPUs (Intel Xeon).", "the ground state of a slab in VASP, in PBEsol and then r²SCAN and then HSE06 (116 atoms): 3,415 s on 16 vCPUs (AMD EPYC).", "a core hole of a slab in VASP, in PBEsol and then r²SCAN, 5 runs (116 atoms): 484 to 836 s each on 16 vCPUs (AMD EPYC, Intel Xeon).", "a core hole of a slab in VASP, in PBEsol and then r²SCAN and then HSE06, 5 runs (116 atoms): 1,319 to 2,305 s each on 16 vCPUs (AMD EPYC, Intel Xeon)."]}